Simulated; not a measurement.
{"formula": "MgSnO3", "space_group": "R3c", "property": "point defect", "of": {"defect": "O vacancy"}, "method": {"name": "DD-RSH-CAM supercell at one k-point, with the atoms held where r²SCAN left them after a search in PBEsol, and corrected for its size", "program": "VASP 6.6.1, with our DFT code for the band gap and the permittivities, and pydefect 0.10.1 for the correction", "known_error": "Seven anion vacancies' levels were 0.2 eV from measured ones on average."}, "notes": ["Charges from +2 to 0 were calculated, in a supercell of 80 atoms whose images lie 10.5 Å apart. There, at one mean-value k-point, away from Γ, VASP relaxed six defect structures with PBEsol, and then, with r²SCAN, the best at each charge that the defect held. A relaxation stops, often at its first step in the second functional, once it is predicted to gain under 4 meV more in the first or 8 meV in the second, and that gain is counted. One that runs out of steps may have up to 50 meV left. The size correction (after Kumagai and Oba) uses a static permittivity of 9.7 to 12.4 by axis.", "VASP then ran DD-RSH-CAM on three of the defect's structures and on the perfect cell, with the atoms held. Those are the states that were stable in r²SCAN or might become so, and the hybrid hasn't tested any other charge. The valence-band top is the perfect cell's highest level, moved by r²SCAN's step from its k-point to the true top, and the gap of 5.6 eV is DD-RSH-CAM's by our DFT code. These values leave out spin–orbit coupling, which hardly changes the ground state's gap. DD-RSH-CAM's share of exact exchange falls from 100% at short range to 27% at long range, which is the inverse of the crystal's electronic permittivity, and is half way between at 0.3 Å.", "In our tests on nine oxides of Zn, Cd or main-group metals, DD-RSH-CAM's gap was always wider than the measured one, by 0.7 eV on average. So this gap may be too wide, and levels may lie nearer one edge or both than is given.", "The remaining notes are on the crystal's structure and ground state.", "The gap in r²SCAN is typically 20 to 30% too narrow, by our tests."], "caution": "Some of these results are doubtful; see the notes after them.", "values": {"host_band_gap_eV": 5.56, "stable_charges": [2, 1, 0], "further_charges_may_be_stable": true, "transition_levels": [{"charges": "+2/+1", "above_valence_band_eV": 3.7, "below_conduction_band_eV": 1.86}, {"charges": "+1/0", "above_valence_band_eV": 3.95, "below_conduction_band_eV": 1.61}]}, "structure": {"cell": {"a": 5.238, "c": 14.04}, "sites": [["Mg", "6a", 0, 0, 0], ["Sn", "6a", 0, 0, 0.2091], ["O", "18b", 0.0355, 0.3635, 0.2741]], "relaxed_in": "r²SCAN", "starting_structure": "a calculated one from the Alexandria database"}, "ground_state": {"method": "r²SCAN", "program": "our DFT code", "energy_above_hull_meV_per_atom": 6, "magnetic_order": "none"}, "notes_on_the_results": {"notes": ["As the Fermi level rises through the gap, the defect's charge goes from +2 to +1, then 0. (+2/+1) lies 3.70 eV above the valence-band top and 1.86 eV below the conduction-band bottom. (+1/0) lies 3.95 eV above the valence-band top and 1.61 eV below the conduction-band bottom. No negative state was found to be stable in the gap.", "Counting from the valence-band top, the study from r²SCAN's energies, in HSE06's gap of 4.1 eV, has (+2/+1) at 2.59 eV; (+1/0) at 2.86 eV. That puts (+2/+1) 1.56 eV and (+1/0) 1.28 eV below HSE06's conduction-band bottom.", "At a charge of +2, its 2 nearest Sn (at first 2.03 to 2.13 Å away) move about 0.25 Å outwards, and its 2 nearest Mg (at first 2.04 to 2.18 Å away) move about 0.2 Å outwards. At a charge of +1, with one unpaired electron and 34% of the atoms' spin on one Sn, its 2 nearest Sn (at first 2.03 to 2.13 Å away) move about 0.05 Å outwards, and its 2 nearest Mg (at first 2.04 to 2.18 Å away) move about 0.15 Å outwards. At a charge of 0, its 2 nearest Sn (at first 2.03 to 2.13 Å away) move by up to 0.3 Å inwards, and its 2 nearest Mg (at first 2.04 to 2.18 Å away) move about 0.1 Å outwards.", "No run was made at a negative charge, since the search stops where PBEsol shows no level of the defect's own for more electrons, so such a state isn't ruled out."]}, "run_times": {"this_property": ["Our DFT code, r²SCAN DFPT permittivity and Born charges with their ground state (10 atoms, 108 k-points, further k-points of its own for the field's response): 30 s on 4 vCPUs (AMD EPYC).", "Our DFT code, RPA@r²SCAN dielectric matrix at one q-point with its ground state (10 atoms, 4 k-points, 998 empty bands, 150 eV screening cutoff): 8 s on 16 vCPUs (AMD EPYC).", "Our DFT code, DD-RSH-CAM single point (10 atoms, 4×4×4 k-mesh): 18 s on 16 vCPUs (AMD EPYC).", "Our DFT code, DD-RSH-CAM's screened stand-in single point with band energies (10 atoms, 4×4×4 k-mesh, bands at 2 k-points): 31 s on 16 vCPUs (AMD EPYC).", "Our DFT code, r²SCAN single point (10 atoms, 108 k-points): 7 s on 4 vCPUs (AMD EPYC).", "Our DFT code, HSE06 single point with band energies (10 atoms, 4×4×4 k-mesh, bands at 2 k-points): 19 s on 16 vCPUs (AMD EPYC).", "Our DFT code, r²SCAN single point with band energies (10 atoms, 196 k-points, bands at 4 k-points): 9 s on 4 vCPUs (AMD EPYC).", "Our DFT code, r²SCAN DFPT Γ-point phonons, permittivity and Born charges with their ground state (10 atoms, 108 k-points, further k-points of its own for the field's response): 22 s on 16 vCPUs (AMD EPYC).", "pydefect, finite-size charge corrections, 8 runs: 2 to 4 s each on 4 vCPUs, summing to 22 s.", "Its runs, timed or not, include those on the perfect crystal, and the semilocal search for the defect's structures."]}}